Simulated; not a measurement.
{"formula": "Zr2NiRuSb2", "space_group": "I-42d", "property": "effective masses", "method": {"name": "r²SCAN without spin–orbit coupling or phonons, as the bare bands' conductivity masses, averaged over each edge's carriers at 300 K", "program": "The DFT code and BoltzTraP2 26.3.1", "known_error": "We have no test on the edges of a gap that may lie between d levels, whose masses depend strongly on the functional."}, "notes": ["A carrier's mass is the harmonic mean over directions.", "The distance to the next band is the least at one k-point, among the states within 0.1 eV of the edge.", "Coordinates of k are in the reciprocal axes of the conventional cell."], "caution": "The crystal's structure or ground state is in some doubt; see the notes after the results.", "structure": {"cell": {"a": 6.215, "c": 12.415}, "sites": [["Zr", "8d", 0.2473, 0.25, 0.125], ["Ni", "4a", 0, 0, 0], ["Ru", "4b", 0, 0, 0.5], ["Sb", "8d", 0.7535, 0.25, 0.125]], "relaxed_in": "r²SCAN", "starting_structure": "a calculated one from the Open Quantum Materials Database"}, "values": {"electron_mass_mₑ": 0.79, "electron_masses_by_direction_mₑ": {"in the ab plane": 0.66, "along c": 1.3}, "electron_density_of_states_mass_mₑ": 1.2, "effective_density_of_conduction_states_at_300_K_per_cm3": 3.5e+19, "conduction_bottom_at": "near k = (0, 0, 0.73)", "distance_to_the_next_conduction_band_eV": 0.0, "hole_mass_mₑ": 0.75, "hole_masses_by_direction_mₑ": {"in the ab plane": 0.77, "along c": 0.73}, "hole_density_of_states_mass_mₑ": 0.69, "effective_density_of_valence_states_at_300_K_per_cm3": 1.4e+19, "valence_top_at": "Γ", "distance_to_the_next_valence_band_eV": 0.14}, "ground_state": {"method": "r²SCAN", "program": "dft", "energy_above_hull_meV_per_atom": 0, "magnetic_order": "none"}, "notes_on_the_results": {"notes": ["The remaining notes are on the crystal's structure and ground state.", "Without spin–orbit coupling, a narrow gap in r²SCAN of a compound of Sb, Te, Hg or Tl can be too wide as well as too narrow."]}, "run_times": {"this_property": ["r²SCAN single point with band energies, 3 runs (12 atoms, 5×5×5 k-mesh): from 15 s (bands at 1 k-point) to 24 s (bands at 21 k-points) on 4 vCPUs (AMD EPYC), summing to 63 s.", "r²SCAN single point with band energies, 4 runs (12 atoms, 5×5×5 k-mesh): from 25 s (bands at 167 k-points) to 34 s (bands at 320 k-points) on 16 vCPUs (AMD EPYC), summing to 2.1 min.", "BoltzTraP2, band interpolation and Boltzmann transport (12 atoms, 6 bands, 427 irreducible k-points): 14 s on 4 vCPUs (AMD EPYC).", "Together these used 38 vCPU-minutes."]}}